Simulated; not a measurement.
{"property": "how strain changes a hop's barrier", "host": "θ-Al2O3", "formula": "Al2O3", "defect": "an interstitial Hf", "symbol": "Hf_i", "method": "Plane-wave PAW DFT, in a supercell of 190 sites with one k-point away from Γ, Gaussian smearing of 0.01 eV and no symmetry, at 0 K and without vibrations, dispersion or spin–orbit coupling. The starts are the lowest form and the highest saddle of the lowest path for long-range travel that a search with elastic bands had found in r²SCAN, without strain and with an older build. r²SCAN relaxed the atoms to 0.005 eV/Å without strain, and to 0.01 at each strain of the series. The saddle, to twice those forces, came from a minimum-mode search that tested its curvature and order once but not its ends, and was mostly followed by relaxations across that mode and our own Newton steps along it. HSE06 and PBEsol each moved the atoms again, without strain. Each method has its own lattice and elastic constants, and its cutoff's middle is 570 eV in r²SCAN, 510 eV in HSE06 and 510 eV in PBEsol. Each relaxed cell was searched for lower electronic states. A strained one starts from the unstrained structure and magnetic order, so another form may come lower under strain. Dipoles come from the stress less the perfect supercell's, averaged over the defect's own symmetry. Charged formation energies have Kumagai and Oba's correction, with r²SCAN's static permittivity and its slope in the strain. Their dipoles take the band edge's own slope, in place of the program's estimated offset. A barrier is a plain difference of energies.", "known_error": "This kind missed its check against measurements. The main methods missed five measured migration volumes, all small, by 93% of their mean size on average. Only one was in a host with a gap, germanium, where r²SCAN has the right sign but over twice the size. No saddle's anisotropy was checked. A migration volume can depend on the supercell's size, mostly in oxides and Ge. In r²SCAN a larger supercell changed 13 of 77 migration volumes by over 10% and 0.5 Å³, with a median of 19% among those. Ten of them were among the 32 in oxides, and two among the five in Ge.", "definitions": "Strain and stress are positive in tension. The conventional cell's a lies along x and its b in the plane of x and y, and tensors are listed as xx, yy, zz, yz, xz and xy. The elastic dipole is minus the formation energy's slope in the strain, with the atoms' chemical potentials fixed. The relaxation volume is that energy's slope in the pressure, where 1 Å³ is 6.24 meV/GPa. It's the crystal's change of volume at a fixed number of sites. An atom's listed neighbours are only its nearest, and may leave out bonds that are over about a tenth longer. A charged defect's values depend on where its electrons go, and have the Fermi level tied to the valence band's top unless they name the conduction band. Where a strain splits either edge, dipoles and slopes take its mean. The barrier is the saddle's energy over the lowest form's, which needn't lie beside it, and leaves out the defect's formation. The migration dipole is the saddle's less the mean over the lowest form's orientations, and a positive migration volume means that pressure raises the barrier. Under biaxial strain the crystal is a film on the named plane with a free face, and under uniaxial stress a bar along the named direction with free sides, both by linear elasticity.", "notes": ["In its lowest form the added Hf has taken a site of Al, and the lattice nearby has made room for the Al that it ousted.", "In the search its energy depended noticeably on the supercell's size.", "Another form lay within 0.15 eV of the lowest, and could fall below it under strain.", "Another path's top lay within 0.15 eV of this saddle, and could come lower under strain.", "This charge needn't be the stable one at a given Fermi level.", "Without strain, one such path runs only along one line, or any equivalent one, and the search found none as low that spreads further."], "host_crystal": {"space_group": "C2/m", "a_b_c_Å": {"r²SCAN": [11.809, 2.91, 5.621], "HSE06": [11.802, 2.908, 5.615], "PBEsol": [11.814, 2.919, 5.635]}, "β_in_r²SCAN_degrees": 104.1, "volume_per_atom_Å3": {"r²SCAN": 9.37, "HSE06": 9.35, "PBEsol": 9.42}, "bulk_modulus_GPa": {"r²SCAN": 203, "HSE06": 203, "PBEsol": 190}, "elastic_constants_in_r²SCAN_GPa": {"C11": 298, "C12": 123, "C13": 147, "C15": -30, "C22": 428, "C23": 71, "C25": 16, "C33": 444, "C35": 17, "C44": 83, "C46": 23, "C55": 113, "C66": 133}, "band_gap_eV": {"r²SCAN": 5.57, "HSE06": 6.6, "PBEsol": 4.55}, "gap_under_pressure_meV_per_GPa": {"r²SCAN": 44.9, "HSE06": 45.4, "PBEsol": 44.9}}, "lowest_form": {"charge": 2, "net_spin_μB": 0, "structure_in_r²SCAN": {"point_group_within_0.1_Å": "1", "in_words": "One Hf has 6 O at 2.03 to 2.24 Å and 2 Al at 2.82 to 2.89 Å, and lies 0.23 Å from a site of Al, which in the perfect crystal has 6 neighbours at a mean 1.93 Å. One Al lies between the sites, with 3 O at 1.78 to 1.85 Å, 1 O at 2.09 Å and 2 Al at 2.43 to 2.57 Å. One Al lies between the sites, with 4 O at 1.77 to 2.02 Å and 1 Al at 2.43 Å. A site of Al, which in the perfect crystal has 6 neighbours at a mean 1.93 Å, is empty, with 5 O at 2.04 to 2.34 Å and 1 O at 2.51 Å from its middle. The host's other largest moves are O by 0.73 Å, O by 0.40 Å, O by 0.39 Å and Al by 0.36 Å.", "nearest_atoms_Å": ["Hf 0.06 1.97 0.01", "Al -0.93 -0.62 0.85", "Al 0.87 -0.62 -0.78", "O 2.23 -0.75 0.33", "O -0.69 0.96 1.64", "O -0.38 -2.27 1.24", "O 0.23 -2.20 -1.47", "O -2.05 -0.76 -0.62", "O 0.21 0.81 -1.83", "O 2.25 -0.72 -2.26", "O 2.06 2.10 0.34", "O -0.29 3.69 1.12", "O -2.62 -0.75 2.07", "O -1.91 2.10 -0.73", "O 0.15 3.66 -1.45", "Al -3.47 -0.77 0.48", "Al 0.18 0.79 3.12"]}, "Bader_charges_and_volumes_in_r²SCAN": "Hf +2.55 e and 10.1 Å³; Al +2.46 e and 3.6 Å³; Al +2.38 e and 3.9 Å³; the perfect host's Al +2.59 e and 3.3 Å³; the perfect host's O -1.73 e and 13.4 Å³", "elastic_dipole_eV": {"r²SCAN": [36.7, 25.5, 45.1, -1.1, 4.6, -0.8], "HSE06": [36.8, 25.8, 45.1, -1.1, 4.8, -0.8], "PBEsol": [32.9, 23.7, 42.1, -0.9, 4.3, -0.9]}, "relaxation_volume_Å3": {"r²SCAN": 28.1, "HSE06": 28.2, "PBEsol": 27.5}, "relaxation_volume_with_the_Fermi_level_at_the_conduction_band_Å3": {"r²SCAN": 42.4, "HSE06": 42.8, "PBEsol": 41.9}}, "saddle": {"charge": 2, "net_spin_μB": 0, "structure_in_r²SCAN": {"point_group_within_0.1_Å": "-1", "in_words": "One Hf lies between the sites, with 2 O at 1.95 Å, 4 O at 2.36 to 2.38 Å, 2 Al at 2.51 Å and 2 Al at 2.75 Å. One O has 2 Al at 1.86 to 1.93 Å, 1 Hf at 1.95 Å and 1 Al at 2.19 Å, and lies 0.48 Å from a site of O, which in the perfect crystal has 3 neighbours at a mean 1.83 Å. The host's other largest moves are O by 0.47 Å, Al by 0.46 Å, Al by 0.45 Å and Al by 0.34 Å.", "nearest_atoms_Å": ["O -0.82 -0.45 0.27", "Hf 0.82 0.45 -0.27", "Al -0.82 -1.84 1.51", "Al -1.17 -0.27 -1.62", "O 2.47 1.35 -0.80", "Al -0.96 1.23 1.67", "O 0.49 -0.24 -2.50", "O 1.16 1.14 1.96", "O -0.37 2.43 0.33", "O 2.01 -1.53 -0.86", "Al 2.82 1.17 1.08", "Al 2.60 -0.33 -2.21"]}, "Bader_charges_and_volumes_in_r²SCAN": "Hf +1.37 e and 13.6 Å³; O -1.59 e and 11.8 Å³", "elastic_dipole_eV": {"r²SCAN": [38.6, 16.6, 21.5, -0.2, 2.5, 9.4], "HSE06": [38.2, 16.9, 20.9, -0.1, 3.1, 9.5], "PBEsol": [35.5, 15.4, 20.5, -0.8, 2.7, 8.6]}, "relaxation_volume_Å3": {"r²SCAN": 21.6, "HSE06": 21.5, "PBEsol": 21.8}, "relaxation_volume_with_the_Fermi_level_at_the_conduction_band_Å3": {"r²SCAN": 35.9, "HSE06": 36.0, "PBEsol": 36.2}}, "hop": {"largest_moves_between_its_ends": "Hf by (0.6, 1.4, 0.8) Å, Al by (0.6, 0.2, 1.3) Å and Al by (0.6, 0.2, 1.3) Å", "barrier_eV": {"r²SCAN": 2.69, "HSE06": 2.78, "PBEsol": 2.43}, "migration_dipole_eV": {"r²SCAN": [1.9, -8.9, -23.6, -0.2, -2.0, 9.4], "HSE06": [1.5, -8.8, -24.2, -0.1, -1.7, 9.5], "PBEsol": [2.6, -8.3, -21.6, -0.8, -1.6, 8.6]}, "migration_volume_Å3": {"r²SCAN": -6.5, "HSE06": -6.7, "PBEsol": -5.7}, "slopes_of_the_barrier": {"meV_per_%_of_biaxial_strain": {"(0 0 1)": {"r²SCAN": -44, "HSE06": -45, "PBEsol": -58}}, "meV_per_%_of_strain_under_uniaxial_stress": {"[1 0 0]": {"r²SCAN": -106, "HSE06": -105, "PBEsol": -111}}}, "classical_rates_with_an_assumed_prefactor_of_1e13_per_s": {"at_400_°C": {"log10_of_hops_per_s": {"r²SCAN": -7.2, "HSE06": -7.8, "PBEsol": -5.2}, "factor_at_1_GPa_of_pressure": {"r²SCAN": 2.0, "HSE06": 2.1, "PBEsol": 1.8}, "range_of_the_methods_in_decades": 2.6}}}, "agreement_of_the_methods": "Each of the defect's volumes and slopes has 3 methods. Of the 7 that aren't close to zero, they agree on every sign, and their range is a median 3% of the largest size.", "series_in_r²SCAN": {"hydrostatic_pressure": {"volume_change_%": [-1.5, 0.0, 1.5], "pressure_GPa": [3.14, 0.0, -2.97], "lowest_form": {"mean_distance_from_Hf_to_its_6_nearest_O_Å": [2.108, 2.115, 2.122]}, "saddle": {"mean_distance_from_Hf_to_its_2_nearest_O_Å": [1.946, 1.951, 1.955]}, "barrier_eV": [2.569, 2.692, 2.817]}, "biaxial_strain_on_(0 0 1)": {"strain_%": [-2.0, -1.0, 0.0, 1.0, 2.0], "stress_GPa": [-8.51, -4.3, 0.0, 4.27, 8.45], "volume_change_per_unit_strain": 1.5, "lowest_form": {"mean_distance_from_Hf_to_its_6_nearest_O_Å": [2.104, 2.109, 2.115, 2.121, 2.127]}, "saddle": {"mean_distance_from_Hf_to_its_2_nearest_O_Å": [1.935, 1.943, 1.951, 1.959, 1.967]}, "barrier_eV": [2.841, 2.749, 2.692, 2.657, 2.633]}, "uniaxial_stress_along_[1 0 0]": {"strain_%": [-1.0, 0.0, 1.0], "stress_GPa": [-2.09, 0.0, 2.14], "volume_change_per_unit_strain": 0.45, "lowest_form": {"mean_distance_from_Hf_to_its_6_nearest_O_Å": [2.114, 2.115, 2.116]}, "saddle": {"mean_distance_from_Hf_to_its_2_nearest_O_Å": [1.948, 1.951, 1.954]}, "barrier_eV": [2.8, 2.692, 2.586]}}, "run_times": ["r²SCAN relaxation and search for lower states of the perfect supercell, in the DFT code (190 atoms): 121 s on 8 vCPUs (AMD EPYC).", "r²SCAN relaxation and search for lower states, in the DFT code (191 atoms): 303 s on 8 vCPUs (AMD EPYC 9755).", "r²SCAN relaxations and searches for lower states under strain of the perfect supercell, in the DFT code, 3 runs (190 atoms): 175 to 450 s each on 8 vCPUs (AMD EPYC).", "r²SCAN relaxations and searches for lower states under strain, in the DFT code (191 atoms): 2,273 s on 8 vCPUs (AMD EPYC 9755).", "r²SCAN saddle search and search for lower states, in the DFT code (191 atoms): 1,086 s on 8 vCPUs (AMD EPYC 9755).", "r²SCAN saddle searches and searches for lower states under strain, in the DFT code (191 atoms): 2,736 s on 8 vCPUs (AMD EPYC 9755).", "HSE06 relaxation and search for lower states of the perfect supercell, in the DFT code (190 atoms): 25 s on one H200.", "HSE06 relaxation and search for lower states, in the DFT code (191 atoms): 30 s on one H100.", "HSE06 saddle search and search for lower states, in the DFT code (191 atoms): 54 s on one H100.", "PBEsol relaxation and search for lower states of the perfect supercell, in the DFT code (190 atoms): 55 s on 8 vCPUs (AMD EPYC).", "PBEsol relaxation and search for lower states, in the DFT code (191 atoms): 145 s on 8 vCPUs (AMD EPYC 9755).", "PBEsol saddle search and search for lower states, in the DFT code (191 atoms): 176 s on 8 vCPUs (AMD EPYC 9755)."]}